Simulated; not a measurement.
{"formula": "Sc2TeSe2", "space_group": "Immm", "property": "point defect", "of": {"defect": "Br on Se's site"}, "method": {"name": "HSE06 supercell at one k-point, with the atoms held where r²SCAN+rVV10 left them after a search in PBEsol, and corrected for its size", "program": "VASP 6.6.1, with our DFT code for the band gap and the permittivities, and pydefect 0.10.1 for the correction"}, "notes": ["Charges from +1 to −1 were calculated, in a supercell of 50 atoms whose images lie 11.4 Å apart. There, at one mean-value k-point, away from Γ, VASP relaxed ten defect structures with PBEsol, and then, with r²SCAN+rVV10, the best at each charge that the defect held. A relaxation stops, often at its first step in the second functional, once it is predicted to gain under 4 meV more in the first or 8 meV in the second, and that gain is counted. One that runs out of steps may have up to 50 meV left. The size correction (after Kumagai and Oba) uses a static permittivity of 17 to 25 by axis.", "Only the nearest neighbours are listed, so longer bonds may be left out.", "A shallow level's depth isn't the hybrid's own, since the model takes its mass and permittivity from the study in r²SCAN.", "The remaining notes are on the crystal's structure and ground state.", "Without spin–orbit coupling, a narrow gap in r²SCAN+rVV10 of a compound of Sb, Te, Hg or Tl can be too wide as well as too narrow.", "With spin–orbit coupling a gap in r²SCAN+rVV10 is usually too narrow, so it needn't be nearer the real one than the gap without."], "caution": "Some of these results are doubtful; see the notes after them.", "values": {"host_band_gap_eV": 1.34, "stable_charges": [1, 0], "transition_levels": [{"charges": "+1/0", "above_valence_band_eV": 1.32, "below_conduction_band_eV": 0.02, "kind": "shallow donor"}]}, "structure": {"cell": {"a": 3.96, "b": 5.354, "c": 12.522}, "sites": [["Sc", "4i", 0, 0, 0.1687], ["Te", "2b", 0, 0.5, 0.5], ["Se", "4j", 0.5, 0, 0.3142]], "relaxed_in": "r²SCAN+rVV10", "starting_structure": "a calculated one, made by putting other elements into a structure from the Materials Project or the Crystallography Open Database and relaxing it with the learned potential PET-OMat"}, "ground_state": {"method": "r²SCAN+rVV10", "program": "our DFT code", "energy_above_hull_meV_per_atom": 33, "magnetic_order": "none"}, "notes_on_the_results": {"notes": ["VASP then ran HSE06 on two of the defect's structures and on the perfect cell, with the atoms held. Those are the states that were stable in r²SCAN or might become so, and the hybrid hasn't tested any other charge. The valence-band top is the perfect cell's highest level, moved by r²SCAN's step from its k-point to the true top, and the gap of 1.3 eV is HSE06's by our DFT code. These values leave out spin–orbit coupling, which narrows the ground state's gap by 0.15 eV.", "As the Fermi level rises through the gap, the defect's charge goes from +1 to 0. (+1/0) is shallow: no deeper state of its electron was found, and a hydrogen-like model with a calculated band mass of 0.57 free-electron masses binds it by roughly 0.018 eV. No negative state was found to be stable in the gap.", "Counting from the valence-band top, the study from r²SCAN+rVV10's energies, in the same gap, has (+1/0) shallow, about 0.018 eV from the conduction-band bottom by a hydrogen-like model.", "At a charge of +1, it has 4 Sc at 2.85 Å, where Se had 4 Sc at 2.69 Å.", "In HSE06 some of the charge is in a band at a charge of 0, so that state is left out.", "At a charge of −1 the extra electrons spread widely from each of the search's usual starting structures that settled in PBEsol, whose conduction band lies too low. So four distorted starting structures were relaxed again at a k-point where that band lies 0.24 eV higher. None gave a settled structure with those electrons localised in the gap. A DX centre isn't ruled out.", "These further numbers aren't settled. A state at a charge of 0 isn't counted, since some of the charge is in a band. If it is counted, then by HSE06's own states, at +1 and 0, (+1/0) lies 0.17 eV inside the conduction band. The energy of so spread an electron depends on the cell. At its one k-point, the perfect crystal's lowest empty level lies 0.38 eV above the conduction-band bottom, and the electron gains up to 0.10 eV by exchange with itself."], "on_the_method": {"known_error": "Twenty donors' levels were 0.13 eV from measured ones on average, but the eight deeper than 0.1 eV were 0.3 off and the worst 1.2."}}, "run_times": {"this_property": ["Our DFT code, r²SCAN single point, 2 runs (5 atoms): 7 s (72 k-points) and 12 s (320 k-points) on 4 vCPUs (AMD EPYC).", "Our DFT code, r²SCAN single point with band energies, 2 runs (5 atoms, 72 k-points): 8 s (bands at 28 k-points) and 10 s (bands at 78 k-points) on 4 vCPUs (AMD EPYC).", "Our DFT code, HSE06 single point with band energies (5 atoms, 135 k-points, bands at 6 k-points): 76 s on 16 vCPUs (AMD EPYC).", "Our DFT code, r²SCAN single point with band energies (5 atoms, 144 k-points, bands at 4 k-points): 7 s on 4 vCPUs (AMD EPYC).", "Our DFT code, r²SCAN DFPT Γ-point phonons, permittivity and Born charges with their ground state (5 atoms, 135 k-points, further k-points of its own for the field's response): 27 s on 16 vCPUs (AMD EPYC).", "pydefect, finite-size charge corrections, 10 runs: 2 to 4 s each on 4 vCPUs (AMD EPYC), summing to 29 s.", "Its runs, timed or not, include those on the perfect crystal, and the semilocal search for the defect's structures."]}}